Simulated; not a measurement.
{"subject": "Diffusion of Ir along the coincidence interface of Rh(111) with β-Si3N4(0001)", "series": ["Solutes and the host's own atoms diffusing along the coincidence interface of Rh(111) with β-Si3N4(0001), in which the moving element changes", "Diffusion of Ir along interfaces of Rh (fcc), in which the liner or cap changes"], "method": "Plane-wave PAW r²SCAN, at a cutoff of 570 eV, with no spin–orbit coupling, zero-point energy, tunnelling or entropy. The periodic cell has 293 sites and one defect, 13.4 Å from its images. Its size is fixed, as are the atoms at its second interface, 10.7 Å away through the Rh and 12.0 Å on the other side. The perfect crystal's cell has 108 sites, and meshes that are about as dense. A learned potential proposed the defect's forms and the hops between them, some of several atoms at once, from 4.4 Å into the Rh, where heights are negative, to 1.0 Å beyond the interface. The guest wasn't tried on the sites of the Si3N4 or inside that, where it may lie lower. An optimiser of ours then relaxed on r²SCAN's forces the forms that might be lowest, and the forms and saddles of the lowest routes, aiming at 0.03 eV/Å, on 2 k-points and with a Gaussian smearing of 0.25 eV. Those runs had no spin. It passed by those of the host's hops that the potential, corrected by the case's DFT results, put about 0.3 eV or more under their route's top. Hops in which atoms pass from site to site in a ring round the cell were left out. Each relaxed hop was traced from end to end, in steps that move no atom by more than about 1 Å, so a short one may have no points but its ends and its top. No frequencies were calculated. Each energy is a single point on 19 k-points, with a search for lower electronic states, extrapolated from a smearing of 0.15 eV. There the program solves a few k-points and interpolates to the rest, and the search's trials take a coarser mesh. The other methods are such single points on r²SCAN's deciding structures, on 19 k-points, scaled to their own volume of Rh: PBEsol (480 eV, lengths × 0.9943) and RPBE (480 eV, lengths × 1.0142). Lengths, charges and moments are r²SCAN's. A route is a chain of hops that carries Ir on without end, at least partly along the named direction, and its migration barrier is its highest point over that defect's lowest form. A guest and its vacancy or extra atom travel together, within about half the cell's width, so routes on which they part are left out. Each activation energy counts from the lowest state in its own cell, so where the interface binds the mover it can have a higher one than the crystal and still carry more. An activation energy adds the cost of forming that defect from the lowest state of Ir in the same cell, with the host's atoms taken from or given to the perfect crystal.", "known_errors": "In random cases without a gap, a second search, twice as hard and on another potential, changed the easiest direction's value by 0.03 eV on average (2% of the mean value), and by over 0.1 eV in 4 of 32, and the other direction's by 0.02 eV on average (1% of the mean value), and by over 0.1 eV in 3 of 32. In tests, mostly of metals' grain boundaries, a new search in a cell of about twice the area changed the easiest direction's value by 0.15 eV on average (8% of the mean value), and by over 0.1 eV in 7 of 12, and the other direction's by 0.13 eV on average (6% of the mean value), and by over 0.1 eV in 3 of 11. One ordered boundary or interface at 0 K isn't a real one, which is more disordered and has many routes.", "lab_check": "This sort missed its lab check, of activation energies along wires' interfaces. Differences between liners or caps were off by 0.39 eV, or 128% of their measured size. Real liners and caps are often amorphous, and ours are crystals.", "clean_interface": {"method": "r²SCAN", "surface_cells_of_wire_and_partner": [25, 3], "angle_between_their_shortest_lattice_vectors_deg": 30.0, "wire_strain_percent": 0, "partner_principal_strains_percent": [2.0, 2.0], "wire_thickness_A": 10.7, "partner_thickness_A": 12.0, "wire_atoms_in_a_full_layer": 25, "wire_atoms_added_at_the_interface": 0, "wires_outer_layers": [{"atoms": 25, "spacing_from_the_partners_first_layer_A": 1.95}], "pairs_across_the_interface": {"Rh-N": {"shortest_A": 2.08, "within_2.56_A": {"pairs_per_nm2": 11.5, "mean_A": 2.2}}, "Rh-Si": {"shortest_A": 2.26, "within_3.04_A": {"pairs_per_nm2": 19.2, "mean_A": 2.67}}}, "work_of_separation_J_m2": 2.5, "work_of_parting_one_layer_within_the_wire_J_m2": 3.88, "found_by": "learned potentials' searches over translations and the number of the wire's atoms, with the lowest forms relaxed in r²SCAN. The orientation and termination were chosen, and the interface was kept sharp."}, "in_the_perfect_crystal": [{"defect": "Ir on a site", "searched": {"PET-MAD": {"starts": 5, "forms": 1}, "r²SCAN": {"forms": 1}}, "forms": [{"form": "A", "Ir": {"neighbours_A": {"Rh": [2.68, 2.68, 2.68, 2.68, 2.68, 2.68, 2.68, 2.68, 2.68, 2.68, 2.68, 2.68]}, "next_atom_beyond_those_A": 3.81, "Voronoi_volume_A3": 13.7, "from_the_nearest_Rh_site_A": 0.0, "Bader_charge_e": -0.15}, "over_the_lowest_form_eV": {"r²SCAN": 0.0}}], "lowest_form_over_the_lowest_state_of_Ir_here_eV": {"r²SCAN": 0.0, "PBEsol": 0.0, "RPBE": 0.0}}, {"defect": "Ir in place of Rh, with one Rh vacancy", "searched": {"PET-MAD": {"starts": 20, "forms": 5, "paths": 12}, "r²SCAN": {"forms": 5, "paths": 1}}, "forms": [{"form": "A", "Ir": {"neighbours_A": {"Rh": [2.67, 2.67, 2.67, 2.67, 2.68, 2.68, 2.68, 2.68, 2.7, 2.7, 2.7, 2.7]}, "next_atom_beyond_those_A": 3.8, "Voronoi_volume_A3": 13.7, "from_the_nearest_Rh_site_A": 0.02, "Bader_charge_e": -0.16}, "emptiest_Rh_site_before_it_was_emptied": {"neighbours_A": {"Rh": [2.69, 2.69, 2.69, 2.69, 2.69, 2.69, 2.69, 2.69, 2.69, 2.69, 2.69, 2.69]}, "next_atom_beyond_those_A": 3.8, "Voronoi_volume_A3": 13.7}, "nearest_atom_to_that_site_now_A": 2.64, "Ir_to_that_A": 3.78, "over_the_lowest_form_eV": {"r²SCAN": 0.0}}, {"form": "B", "Ir": {"neighbours_A": {"Rh": [2.68, 2.68, 2.68, 2.68, 2.68, 2.68, 2.69, 2.69, 2.69, 2.69, 2.69, 2.71]}, "next_atom_beyond_those_A": 3.8, "Voronoi_volume_A3": 13.7, "from_the_nearest_Rh_site_A": 0.01, "Bader_charge_e": -0.14}, "emptiest_Rh_site_before_it_was_emptied": {"neighbours_A": {"Rh": [2.69, 2.69, 2.69, 2.69, 2.69, 2.69, 2.69, 2.69, 2.69, 2.69, 2.69, 2.69]}, "next_atom_beyond_those_A": 3.8, "Voronoi_volume_A3": 13.7}, "nearest_atom_to_that_site_now_A": 2.64, "Ir_to_that_A": 5.36, "over_the_lowest_form_eV": {"r²SCAN": 0.03}}, {"form": "C", "Ir": {"neighbours_A": {"Rh": [2.64, 2.64, 2.64, 2.64, 2.67, 2.67, 2.69, 2.69, 2.69, 2.69, 2.7]}, "next_atom_beyond_those_A": 3.76, "Voronoi_volume_A3": 14.5, "from_the_nearest_Rh_site_A": 0.02, "Bader_charge_e": -0.14}, "emptiest_Rh_site_before_it_was_emptied": {"neighbours_A": {"Rh": [2.69, 2.69, 2.69, 2.69, 2.69, 2.69, 2.69, 2.69, 2.69, 2.69, 2.69, 2.69]}, "next_atom_beyond_those_A": 3.8, "Voronoi_volume_A3": 13.7}, "nearest_atom_to_that_site_now_A": 2.63, "Ir_to_that_A": 2.66, "over_the_lowest_form_eV": {"r²SCAN": 0.03}}, {"form": "D", "Ir": {"neighbours_A": {"Rh": [2.68, 2.68, 2.68, 2.68, 2.68, 2.68, 2.69, 2.69, 2.69, 2.69, 2.7, 2.7]}, "next_atom_beyond_those_A": 3.8, "Voronoi_volume_A3": 13.7, "from_the_nearest_Rh_site_A": 0.01, "Bader_charge_e": -0.16}, "emptiest_Rh_site_before_it_was_emptied": {"neighbours_A": {"Rh": [2.69, 2.69, 2.69, 2.69, 2.69, 2.69, 2.69, 2.69, 2.69, 2.69, 2.69, 2.69]}, "next_atom_beyond_those_A": 3.8, "Voronoi_volume_A3": 13.7}, "nearest_atom_to_that_site_now_A": 2.64, "Ir_to_that_A": 4.65, "over_the_lowest_form_eV": {"r²SCAN": 0.05}}], "lowest_form_over_the_lowest_state_of_Ir_here_eV": {"r²SCAN": 1.78, "PBEsol": 2.02, "RPBE": 1.67}, "main_hops": [{"hop": 1, "between_forms": ["C", "C"], "atoms_that_move_A": [["Ir", 2.64]], "Ir_at_the_top": {"neighbours_A": {"Rh": [2.46, 2.46, 2.46, 2.46, 2.87, 2.87, 2.87, 2.87]}, "next_atom_beyond_those_A": 3.54, "Voronoi_volume_A3": 17.1, "Bader_charge_e": -0.05}, "top_over_its_two_ends_eV": {"r²SCAN": [2.26, 2.26]}, "top_over_the_lowest_form_eV": {"r²SCAN": 2.29}}], "lowest_route_in_any_direction": {"hops_in_a_repeat": 4, "repeat_A": 2.69, "highest_hop": 1, "migration_barrier_eV": {"r²SCAN": 2.29, "PBEsol": 2.42, "RPBE": 2.12}}}, {"defect": "Ir as an interstitial, or on a site beside an interstitial Rh atom", "not_calculated": "The learned potential put this defect's forms, and any routes that it found, over 1 eV above another's."}], "at_the_interface": [{"defect": "Ir on a site", "searched": {"PET-MAD": {"starts": 34, "forms": 18}, "r²SCAN": {"forms": 12}}, "forms": [{"form": "A", "Ir": {"height_A": -3.2, "neighbours_A": {"Rh": [2.64, 2.65, 2.65, 2.67, 2.68, 2.68, 2.69, 2.69, 2.7, 2.71, 2.72, 2.72]}, "next_atom_beyond_those_A": 3.76, "Voronoi_volume_A3": 13.6, "from_the_nearest_Rh_site_A": 0.0, "Bader_charge_e": -0.14}, "over_the_lowest_form_eV": {"r²SCAN": 0.0}}, {"form": "B", "Ir": {"height_A": -3.1, "neighbours_A": {"Rh": [2.65, 2.66, 2.66, 2.67, 2.69, 2.69, 2.7, 2.72, 2.72, 2.74, 2.76, 2.76]}, "next_atom_beyond_those_A": 3.6, "Voronoi_volume_A3": 13.9, "from_the_nearest_Rh_site_A": 0.01, "Bader_charge_e": -0.2}, "over_the_lowest_form_eV": {"r²SCAN": 0.02}}, {"form": "C", "Ir": {"height_A": -3.18, "neighbours_A": {"Rh": [2.65, 2.67, 2.68, 2.68, 2.69, 2.69, 2.7, 2.7, 2.72, 2.72, 2.72, 2.74]}, "next_atom_beyond_those_A": 3.67, "Voronoi_volume_A3": 13.9, "from_the_nearest_Rh_site_A": 0.0, "Bader_charge_e": -0.13}, "over_the_lowest_form_eV": {"r²SCAN": 0.06}}], "lowest_form_over_the_lowest_state_of_Ir_here_eV": {"r²SCAN": 0.0, "PBEsol": 0.0, "RPBE": 0.0}}, {"defect": "Ir in place of Rh, with one Rh vacancy", "searched": {"PET-MAD": {"starts": 292, "forms": 277, "paths": 395}, "r²SCAN": {"forms": 30, "paths": 12, "further_tops_looked_at": 8}}, "forms": [{"form": "A", "Ir": {"height_A": -3.13, "neighbours_A": {"Rh": [2.64, 2.65, 2.67, 2.67, 2.68, 2.69, 2.69, 2.71, 2.71, 2.71, 2.72, 2.83]}, "next_atom_beyond_those_A": 3.73, "Voronoi_volume_A3": 13.9, "from_the_nearest_Rh_site_A": 0.1, "Bader_charge_e": -0.19}, "emptiest_Rh_site_before_it_was_emptied": {"height_A": -1.06, "neighbours_A": {"N": [2.18], "Si": [2.34]}, "next_atom_beyond_those_A": 2.64, "Voronoi_volume_A3": 13.1}, "nearest_atom_to_that_site_now_A": 2.07, "Ir_to_that_A": 3.55, "over_the_lowest_form_eV": {"r²SCAN": 0.0}}, {"form": "B", "Ir": {"height_A": -3.08, "neighbours_A": {"Rh": [2.64, 2.65, 2.67, 2.67, 2.68, 2.69, 2.69, 2.71, 2.71, 2.74, 2.77, 2.77]}, "next_atom_beyond_those_A": 3.57, "Voronoi_volume_A3": 13.9, "from_the_nearest_Rh_site_A": 0.01, "Bader_charge_e": -0.21}, "emptiest_Rh_site_before_it_was_emptied": {"height_A": -1.06, "neighbours_A": {"Rh": [2.55, 2.55, 2.55, 2.64, 2.64, 2.64, 2.74, 2.74, 2.74]}, "next_atom_beyond_those_A": 3.2, "Voronoi_volume_A3": 15.1}, "nearest_atom_to_that_site_now_A": 2.46, "Ir_to_that_A": 3.69, "over_the_lowest_form_eV": {"r²SCAN": 0.0}}, {"form": "C", "Ir": {"height_A": -3.23, "neighbours_A": {"Rh": [2.56, 2.61, 2.63, 2.66, 2.67, 2.67, 2.69, 2.71, 2.71, 2.71, 2.73, 2.8]}, "next_atom_beyond_those_A": 3.77, "Voronoi_volume_A3": 13.6, "from_the_nearest_Rh_site_A": 0.03, "Bader_charge_e": -0.18}, "emptiest_Rh_site_before_it_was_emptied": {"height_A": -1.06, "neighbours_A": {"N": [2.18], "Si": [2.34]}, "next_atom_beyond_those_A": 2.64, "Voronoi_volume_A3": 13.1}, "nearest_atom_to_that_site_now_A": 2.08, "Ir_to_that_A": 3.85, "over_the_lowest_form_eV": {"r²SCAN": 0.04}}, {"form": "D", "Ir": {"height_A": -1.06, "neighbours_A": {"N": [2.07], "Si": [2.46], "Rh": [2.55, 2.6, 2.61, 2.63, 2.65, 2.71, 2.75, 2.91]}, "next_atom_beyond_those_A": 3.33, "Voronoi_volume_A3": 14.0, "from_the_nearest_Rh_site_A": 0.08, "Bader_charge_e": -0.03}, "emptiest_Rh_site_before_it_was_emptied": {"height_A": -1.03, "neighbours_A": {"Rh": [2.61, 2.64, 2.66, 2.66, 2.69, 2.69, 2.69, 2.71, 2.72], "Si": [2.94], "N": [3.04, 3.05]}, "next_atom_beyond_those_A": 3.53, "Voronoi_volume_A3": 15.2}, "nearest_atom_to_that_site_now_A": 2.57, "Ir_to_that_A": 2.57, "over_the_lowest_form_eV": {"r²SCAN": 0.38}}, {"form": "E", "Ir": {"height_A": -0.83, "neighbours_A": {"N": [2.25], "Rh": [2.57, 2.59, 2.63, 2.79, 2.8, 2.83, 2.85, 2.87], "Si": [2.72]}, "next_atom_beyond_those_A": 3.19, "Voronoi_volume_A3": 14.9, "from_the_nearest_Rh_site_A": 0.37, "Bader_charge_e": -0.04}, "emptiest_Rh_site_before_it_was_emptied": {"height_A": -1.0, "neighbours_A": {"N": [2.08], "Si": [2.4], "Rh": [2.61, 2.62, 2.64, 2.64, 2.66, 2.71, 2.72, 2.73, 2.85]}, "next_atom_beyond_those_A": 3.29, "Voronoi_volume_A3": 12.8}, "nearest_atom_to_that_site_now_A": 1.87, "Ir_to_that_A": 2.34, "over_the_lowest_form_eV": {"r²SCAN": 0.62}}, {"form": "F", "Ir": {"height_A": -0.83, "neighbours_A": {"N": [2.16, 2.84], "Si": [2.47, 2.74], "Rh": [2.49, 2.71, 2.72, 2.75, 2.75, 2.8]}, "next_atom_beyond_those_A": 2.91, "Voronoi_volume_A3": 14.3, "from_the_nearest_Rh_site_A": 0.17, "Bader_charge_e": -0.18}, "emptiest_Rh_site_before_it_was_emptied": {"height_A": -0.85, "neighbours_A": {"N": [2.11]}, "next_atom_beyond_those_A": 2.63, "Voronoi_volume_A3": 14.3}, "nearest_atom_to_that_site_now_A": 2.26, "Ir_to_that_A": 2.46, "over_the_lowest_form_eV": {"r²SCAN": 1.31}}, {"form": "G", "Ir": {"height_A": -0.86, "neighbours_A": {"N": [2.24, 2.89], "Si": [2.42, 2.95], "Rh": [2.54, 2.62, 2.63, 2.66, 2.69, 2.75, 2.84, 2.89]}, "next_atom_beyond_those_A": 3.51, "Voronoi_volume_A3": 13.8, "from_the_nearest_Rh_site_A": 0.05, "Bader_charge_e": -0.31}, "emptiest_Rh_site_before_it_was_emptied": {"height_A": -1.17, "neighbours_A": {"Si": [2.26], "Rh": [2.57, 2.58, 2.63, 2.64, 2.65, 2.67, 2.67, 2.68, 2.88]}, "next_atom_beyond_those_A": 3.03, "Voronoi_volume_A3": 13.5}, "nearest_atom_to_that_site_now_A": 2.08, "Ir_to_that_A": 2.92, "over_the_lowest_form_eV": {"r²SCAN": 1.38}}], "lowest_form_over_the_lowest_state_of_Ir_here_eV": {"r²SCAN": 0.74, "PBEsol": 0.76, "RPBE": 0.61}, "main_hops": [{"hop": 1, "between_forms": ["D", "E"], "atoms_that_move_A": [["Ir", 2.3]], "Ir_at_the_top": {"height_A": -1.0, "neighbours_A": {"N": [2.08], "Rh": [2.43, 2.49, 2.57, 2.7, 2.86]}, "next_atom_beyond_those_A": 3.16, "Voronoi_volume_A3": 16.8, "Bader_charge_e": 0.15}, "top_over_its_two_ends_eV": {"r²SCAN": [1.24, 0.99]}, "top_over_the_lowest_form_eV": {"r²SCAN": 1.62}}, {"hop": 2, "between_forms": ["F", "one that isn't listed"], "atoms_that_move_A": [["Rh", 2.38]], "Rh_at_the_top": {"height_A": -0.87, "neighbours_A": {"Si": [2.31], "Rh": [2.42, 2.53, 2.62]}, "next_atom_beyond_those_A": 3.01, "Voronoi_volume_A3": 17.7, "Bader_charge_e": -0.32}, "top_over_the_lowest_form_eV": {"r²SCAN": 2.26}}, {"hop": 3, "between_forms": ["F", "G"], "atoms_that_move_A": [["Rh", 2.58]], "Rh_at_the_top": {"height_A": -0.88, "neighbours_A": {"N": [2.13], "Si": [2.3], "Rh": [2.51, 2.54], "Ir": [2.55]}, "next_atom_beyond_those_A": 3.02, "Voronoi_volume_A3": 17.4, "Bader_charge_e": -0.1}, "top_over_its_two_ends_eV": {"r²SCAN": [0.98, 0.91]}, "top_over_the_lowest_form_eV": {"r²SCAN": 2.29}}], "lowest_route_along_[-101]": {"hops_in_a_repeat": 29, "repeat_A": {"[-101]": 6.72, "[1-21]": 11.63}, "highest_hop": 3, "migration_barrier_eV": {"r²SCAN": 2.29, "PBEsol": 2.59, "RPBE": 2.18}}, "lowest_route_along_[1-21]": {"hops_in_a_repeat": 29, "repeat_A": {"[-101]": 6.72, "[1-21]": 11.63}, "highest_hop": 3, "migration_barrier_eV": {"r²SCAN": 2.29, "PBEsol": 2.59, "RPBE": 2.18}}}, {"defect": "Ir as an interstitial, or on a site beside an interstitial Rh atom", "not_calculated": "The learned potential put this defect's forms, and any routes that it found, over 1 eV above another's."}], "result": {"in the perfect crystal": {"carried_in_r²SCAN_by": "Ir in place of Rh, with one Rh vacancy", "activation_energy_eV": {"r²SCAN": 4.07, "PBEsol": 4.44, "RPBE": 3.78}}, "along [-101]": {"carried_in_r²SCAN_by": "Ir in place of Rh, with one Rh vacancy", "activation_energy_eV": {"r²SCAN": 3.03, "PBEsol": 3.35, "RPBE": 2.79}}, "along [1-21]": {"carried_in_r²SCAN_by": "Ir in place of Rh, with one Rh vacancy", "activation_energy_eV": {"r²SCAN": 3.03, "PBEsol": 3.35, "RPBE": 2.79}}, "segregation_energy_eV_negative_if_bound": {"r²SCAN": -0.05, "PBEsol": -0.06, "RPBE": -0.04}, "easiest_top_over_the_lowest_state_in_the_perfect_crystal_eV": {"r²SCAN": 2.98, "PBEsol": 3.29, "RPBE": 2.75}, "easiest_direction_less_the_perfect_crystal_eV": {"r²SCAN": -1.04, "PBEsol": -1.09, "RPBE": -1.0}, "agreement": "The methods agree on the sign. In r²SCAN, PBEsol and RPBE the activation energy is lower along the interface. They span 0.09 eV, or 8% of the largest.", "with_the_segregation_energy_counted": {"about": "That difference plus the segregation energy is the change in the activation energy of the flux of Ir, while it's dilute and in equilibrium with the perfect crystal. A strongly bound one soon fills its sites, and then gains less.", "easiest_direction_less_the_perfect_crystal_eV": {"r²SCAN": -1.08, "PBEsol": -1.16, "RPBE": -1.04}, "agreement": "The methods agree on the sign. In r²SCAN, PBEsol and RPBE that flux has a lower activation energy along the interface. They span 0.12 eV, or 10% of the largest."}, "log10_rates": {"about": "The common logarithm of (kT/h) exp(−E/kT), per second, with that activation energy as E. The prefactor is assumed, and entropies and correlation are left out, so it may be off by a few powers of ten.", "at_100_C": {"easiest direction": {"r²SCAN": -28.0, "PBEsol": -32.4, "RPBE": -24.8, "spread": 7.6}, "perfect crystal": {"r²SCAN": -42.1, "PBEsol": -47.1, "RPBE": -38.2, "spread": 8.9}}, "at_400_C": {"easiest direction": {"r²SCAN": -9.5, "PBEsol": -11.9, "RPBE": -7.7, "spread": 4.2}, "perfect crystal": {"r²SCAN": -17.3, "PBEsol": -20.1, "RPBE": -15.2, "spread": 4.9}}}}, "structures": {"of": "Ir in place of Rh, with one Rh vacancy, at the interface, relaxed in r²SCAN", "cell_A": [[13.4368, 0.0, 0.0], [-6.7184, 11.6366, 0.0], [0.0, 0.0, 22.7301]], "interface_at_z_A": 11.37, "symbols": "Si Si Si N N N N Si Si Si N N N N Si Si Si N N N N Si Si Si N N N N Si Si Si N N N N Si Si Si N N N N Rh Rh Rh Rh Rh Rh Rh Rh Rh Rh Rh Rh Rh Rh Rh Rh Rh Rh Rh Rh Rh Rh Rh Rh Rh Si Si Si N N N N Si Si Si N N N N Si Si Si N N N N Si Si Si N N N N Si Si Si N N N N Si Si Si N N N N Si Si Si N N N N Si Si Si N N N N Si Si Si N N N N Si Si Si N N N N Si Si Si N N N N Si Si Si N N N N Si Si Si N N N N Si Si Si N N N N Si Si Si N N N N Si Si Si N N N N Si Si Si N N N N Si Si Si N N N N Rh Rh Rh Rh Rh Rh Rh Rh Rh Rh Rh Rh Rh Rh Rh Rh Rh Rh Rh Rh Rh Rh Rh Rh Rh Rh Rh Rh Rh Rh Rh Rh Rh Rh Rh Rh Rh Rh Rh Rh Rh Rh Rh Rh Rh Rh Rh Rh Rh Rh Rh Rh Rh Rh Rh Rh Rh Rh Rh Rh Rh Rh Rh Rh Rh Rh Rh Rh Rh Rh Rh Rh Rh Rh Rh Rh Rh Rh Rh Rh Rh Rh Rh Rh Rh Rh Rh Rh Rh Rh Rh Rh Rh Rh Rh Rh Rh Rh Ir", "lowest_form_A": [[5.54, 6.32, 21.01], [5.15, 9.35, 21.0], [2.75, 7.55, 20.96], [4.5, 7.74, 21.07], [11.21, 1.06, 20.9], [6.91, 1.42, 20.9], [2.03, 9.16, 20.9], [-1.2, 10.26, 21.0], [5.16, 1.6, 20.96], [-4.02, 11.43, 21.01], [-2.27, 11.63, 21.07], [4.49, 4.95, 20.89], [0.19, 5.29, 20.89], [2.04, 1.4, 20.89], [-1.2, 2.49, 20.96], [-1.53, 5.52, 21.01], [9.48, 3.67, 21.0], [-2.23, 3.91, 21.07], [-2.25, 8.87, 20.9], [6.88, 9.14, 20.9], [8.8, 5.27, 20.9], [7.87, 1.4, 22.33], [1.57, 10.0, 22.33], [10.71, 0.25, 22.33], [8.96, 0.0, 22.29], [2.17, 6.68, 22.28], [6.59, 6.1, 22.42], [4.6, 10.22, 22.42], [1.18, 5.32, 22.3], [1.52, 2.25, 22.3], [4.01, 4.08, 22.3], [2.24, 3.88, 22.2], [-4.73, 10.64, 22.42], [-0.17, 10.3, 22.42], [4.7, 2.54, 22.28], [7.78, 9.15, 22.37], [8.34, 6.04, 22.37], [-2.68, 8.09, 22.37], [-4.48, 7.76, 22.28], [9.01, 2.75, 22.42], [-0.16, 2.42, 22.28], [-1.86, 6.54, 22.42], [-5.71, 11.63, 1.37], [-0.47, 2.35, 1.54], [-1.8, 4.59, 1.66], [-3.11, 6.84, 1.65], [-4.36, 9.4, 1.65], [3.65, 0.03, 1.66], [2.27, 2.32, 1.72], [0.87, 4.64, 1.72], [-0.51, 6.89, 1.37], [-1.77, 9.26, 1.48], [-0.43, 11.61, 1.4], [4.92, 2.31, 1.54], [3.58, 4.69, 1.72], [2.26, 6.99, 1.54], [0.9, 9.22, 1.62], [8.96, 0.0, 1.68], [7.53, 2.38, 1.62], [6.22, 4.76, 1.37], [4.87, 7.02, 1.66], [3.6, 9.34, 1.4], [11.73, 0.05, 1.62], [10.27, 2.33, 1.4], [8.9, 4.66, 1.48], [7.47, 7.04, 1.65], [6.3, 9.36, 1.48], [5.61, 6.38, 12.33], [5.21, 9.53, 12.32], [2.84, 7.55, 12.35], [4.6, 7.85, 12.38], [11.25, 1.24, 12.4], [6.78, 1.49, 12.37], [2.18, 9.14, 12.35], [-1.09, 10.39, 12.13], [5.11, 1.8, 12.33], [-4.03, 11.47, 12.3], [-2.28, 11.77, 12.19], [4.49, 5.04, 12.3], [0.14, 5.27, 12.27], [1.92, 1.37, 12.34], [-1.21, 2.62, 12.39], [-1.58, 5.58, 12.3], [9.29, 3.78, 12.34], [11.07, 3.98, 12.39], [-2.11, 8.92, 12.16], [6.94, 9.35, 12.25], [8.7, 5.38, 12.33], [7.88, 1.45, 13.67], [1.54, 10.08, 13.64], [10.69, 0.29, 13.68], [8.95, 0.06, 13.6], [2.24, 6.71, 13.75], [6.53, 6.41, 13.79], [4.72, 10.34, 13.76], [1.18, 5.31, 13.67], [1.51, 2.32, 13.7], [3.94, 4.16, 13.71], [2.22, 3.92, 13.6], [-4.44, 10.63, 13.76], [-0.21, 10.29, 13.67], [4.63, 2.57, 13.79], [7.95, 9.26, 13.68], [8.26, 6.26, 13.72], [-2.69, 8.05, 13.62], [-4.45, 7.86, 13.61], [8.87, 2.89, 13.76], [-0.21, 2.58, 13.8], [-2.01, 6.45, 13.73], [5.51, 6.4, 15.2], [5.19, 9.43, 15.17], [2.71, 7.62, 15.17], [4.46, 7.82, 15.15], [11.18, 1.1, 15.18], [6.93, 1.48, 15.16], [1.98, 9.22, 15.13], [-1.19, 10.28, 15.12], [5.19, 1.67, 15.18], [-3.98, 11.51, 15.18], [4.49, 0.06, 15.13], [4.47, 4.98, 15.17], [0.22, 5.37, 15.14], [1.99, 1.46, 15.16], [-1.22, 2.52, 15.2], [-1.54, 5.56, 15.17], [9.43, 3.75, 15.18], [11.18, 3.94, 15.15], [-2.21, 8.85, 15.12], [6.95, 9.25, 15.14], [8.73, 5.37, 15.17], [7.91, 1.46, 16.59], [1.52, 10.07, 16.58], [10.7, 0.23, 16.6], [8.95, 0.04, 16.58], [2.22, 6.77, 16.6], [6.49, 6.37, 16.64], [4.71, 10.26, 16.62], [1.19, 5.34, 16.58], [1.52, 2.31, 16.6], [3.98, 4.11, 16.6], [2.23, 3.92, 16.58], [-4.49, 10.65, 16.62], [-0.23, 10.25, 16.59], [4.71, 2.51, 16.62], [7.92, 9.22, 16.59], [8.25, 6.2, 16.61], [-2.73, 8.0, 16.57], [-4.48, 7.81, 16.58], [8.93, 2.9, 16.62], [-0.23, 2.49, 16.63], [-2.0, 6.4, 16.62], [5.52, 6.37, 18.09], [5.18, 9.39, 18.07], [2.72, 7.6, 18.05], [4.48, 7.78, 18.08], [11.2, 1.05, 18.05], [6.94, 1.47, 18.04], [1.99, 9.2, 18.03], [-1.2, 10.25, 18.05], [5.18, 1.64, 18.06], [-3.99, 11.47, 18.08], [4.47, 0.03, 18.08], [4.49, 4.94, 18.05], [0.21, 5.35, 18.03], [1.99, 1.44, 18.04], [-1.21, 2.49, 18.07], [-1.54, 5.53, 18.07], [9.44, 3.72, 18.07], [-2.25, 3.91, 18.08], [-2.23, 8.82, 18.03], [6.94, 9.23, 18.04], [8.72, 5.32, 18.05], [7.92, 1.44, 19.48], [1.52, 10.04, 19.48], [10.7, 0.19, 19.48], [8.95, 0.01, 19.51], [2.23, 6.74, 19.48], [6.51, 6.33, 19.54], [4.7, 10.22, 19.52], [1.2, 5.32, 19.47], [1.52, 2.28, 19.48], [3.99, 4.08, 19.48], [2.24, 3.89, 19.49], [-4.5, 10.61, 19.52], [-0.23, 10.23, 19.52], [4.71, 2.47, 19.5], [7.91, 9.19, 19.48], [8.26, 6.16, 19.5], [-2.73, 7.98, 19.48], [-4.48, 7.78, 19.51], [8.96, 2.86, 19.52], [-0.23, 2.47, 19.5], [-2.01, 6.37, 19.53], [-4.47, 10.85, 3.8], [0.89, 1.51, 3.78], [-0.47, 3.81, 3.82], [-1.78, 6.17, 3.81], [-3.1, 8.49, 3.75], [-1.77, 10.84, 3.81], [3.63, 1.53, 3.83], [2.24, 3.85, 3.88], [0.89, 6.2, 3.77], [-0.45, 8.49, 3.81], [0.88, 10.83, 3.8], [6.29, 1.51, 3.69], [4.95, 3.86, 3.77], [3.56, 6.22, 3.83], [2.25, 8.54, 3.69], [3.59, 10.83, 3.81], [8.95, 1.53, 3.82], [7.61, 3.86, 3.81], [6.26, 6.18, 3.8], [4.91, 8.53, 3.8], [6.28, 10.84, 3.82], [11.62, 1.52, 3.7], [10.3, 3.83, 3.8], [8.93, 6.16, 3.75], [7.61, 8.55, 3.75], [-3.13, 10.03, 5.97], [2.23, 0.74, 5.97], [0.89, 3.06, 6.03], [-0.42, 5.39, 5.96], [-1.79, 7.71, 5.98], [-0.46, 10.04, 5.99], [4.95, 0.73, 6.0], [3.6, 3.04, 6.04], [2.26, 5.4, 6.02], [0.9, 7.73, 5.99], [2.22, 10.04, 5.96], [7.62, 0.74, 5.97], [6.28, 3.04, 5.98], [4.92, 5.37, 5.95], [3.56, 7.74, 5.99], [4.93, 10.04, 6.01], [10.32, 0.73, 5.96], [8.97, 3.07, 5.99], [7.61, 5.38, 5.97], [6.27, 7.73, 5.97], [-5.82, 10.06, 5.98], [12.98, 0.74, 6.0], [11.65, 3.03, 5.99], [10.3, 5.38, 5.96], [-4.48, 7.72, 5.89], [-1.82, 9.27, 8.2], [3.61, -0.07, 8.15], [2.29, 2.24, 8.24], [0.92, 4.6, 8.18], [-0.42, 6.95, 8.16], [0.83, 9.27, 8.19], [6.26, -0.05, 8.22], [3.6, 4.58, 8.18], [2.23, 6.91, 8.28], [3.54, 9.23, 8.17], [8.96, -0.07, 8.16], [7.67, 2.3, 8.17], [6.27, 4.57, 8.14], [4.92, 6.89, 8.1], [6.27, 9.22, 8.18], [4.94, 11.52, 8.24], [10.35, 2.24, 8.16], [9.0, 4.61, 8.18], [7.64, 6.95, 8.15], [-4.48, 9.22, 8.13], [0.88, -0.04, 8.15], [-0.41, 2.27, 8.28], [-1.75, 4.61, 8.1], [-3.19, 6.95, 8.13], [-0.61, 8.5, 10.49], [3.66, 1.39, 10.38], [2.28, 3.76, 10.34], [0.82, 6.12, 10.48], [2.07, 8.52, 10.36], [0.71, 10.78, 10.41], [6.46, 1.53, 10.33], [4.98, 3.81, 10.61], [3.49, 6.02, 10.55], [4.8, 8.33, 10.29], [3.59, 10.72, 10.4], [9.03, 1.46, 10.31], [7.71, 3.82, 10.41], [6.32, 6.11, 10.19], [7.58, 8.43, 10.48], [6.31, 10.72, 10.5], [11.65, 1.35, 10.38], [10.47, 3.78, 10.31], [8.96, 6.14, 10.45], [-3.19, 8.5, 10.42], [-4.51, 10.73, 10.19], [0.98, 1.42, 10.52], [-0.29, 3.75, 10.52], [-1.84, 6.2, 10.16], [4.97, 2.27, 8.24]], "top_of_the_easiest_route_A": [[5.54, 6.32, 21.01], [5.15, 9.35, 21.0], [2.75, 7.55, 20.96], [4.5, 7.74, 21.07], [11.21, 1.06, 20.9], [6.91, 1.42, 20.9], [2.03, 9.16, 20.9], [-1.2, 10.26, 21.0], [5.16, 1.6, 20.96], [-4.02, 11.43, 21.01], [-2.27, 11.63, 21.07], [4.49, 4.95, 20.89], [0.19, 5.29, 20.89], [2.04, 1.4, 20.89], [-1.2, 2.49, 20.96], [-1.53, 5.52, 21.01], [9.48, 3.67, 21.0], [-2.23, 3.91, 21.07], [-2.25, 8.87, 20.9], [6.88, 9.14, 20.9], [8.8, 5.27, 20.9], [7.87, 1.4, 22.33], [1.57, 10.0, 22.33], [10.71, 0.25, 22.33], [8.96, 0.0, 22.29], [2.17, 6.68, 22.28], [6.59, 6.1, 22.42], [4.6, 10.22, 22.42], [1.18, 5.32, 22.3], [1.52, 2.25, 22.3], [4.01, 4.08, 22.3], [2.24, 3.88, 22.2], [-4.73, 10.64, 22.42], [-0.17, 10.3, 22.42], [4.7, 2.54, 22.28], [7.78, 9.15, 22.37], [8.34, 6.04, 22.37], [-2.68, 8.09, 22.37], [-4.48, 7.76, 22.28], [9.01, 2.75, 22.42], [-0.16, 2.42, 22.28], [-1.86, 6.54, 22.42], [-5.71, 11.63, 1.37], [-0.47, 2.35, 1.54], [-1.8, 4.59, 1.66], [-3.11, 6.84, 1.65], [-4.36, 9.4, 1.65], [3.65, 0.03, 1.66], [2.27, 2.32, 1.72], [0.87, 4.64, 1.72], [-0.51, 6.89, 1.37], [-1.77, 9.26, 1.48], [-0.43, 11.61, 1.4], [4.92, 2.31, 1.54], [3.58, 4.69, 1.72], [2.26, 6.99, 1.54], [0.9, 9.22, 1.62], [8.96, 0.0, 1.68], [7.53, 2.38, 1.62], [6.22, 4.76, 1.37], [4.87, 7.02, 1.66], [3.6, 9.34, 1.4], [11.73, 0.05, 1.62], [10.27, 2.33, 1.4], [8.9, 4.66, 1.48], [7.47, 7.04, 1.65], [6.3, 9.36, 1.48], [5.62, 6.34, 12.32], [5.31, 9.46, 12.32], [2.85, 7.49, 12.38], [4.61, 7.82, 12.39], [11.28, 1.17, 12.36], [6.79, 1.32, 12.38], [2.16, 9.04, 12.4], [-1.07, 10.06, 12.32], [5.1, 1.5, 12.42], [-3.94, 11.3, 12.31], [-2.19, 11.42, 12.39], [4.52, 4.99, 12.28], [0.17, 5.23, 12.27], [2.27, 1.34, 12.27], [-1.18, 2.57, 12.35], [-1.55, 5.52, 12.3], [9.32, 3.66, 12.32], [11.09, 3.93, 12.38], [-2.13, 8.69, 12.26], [7.01, 9.22, 12.29], [8.63, 5.25, 12.27], [7.9, 1.36, 13.68], [1.61, 9.99, 13.69], [10.73, 0.22, 13.66], [8.99, -0.02, 13.61], [2.28, 6.63, 13.77], [6.54, 6.33, 13.78], [4.76, 10.27, 13.74], [1.22, 5.24, 13.67], [1.61, 2.24, 13.64], [4.0, 4.07, 13.67], [2.27, 3.85, 13.56], [-4.45, 10.53, 13.76], [-0.14, 10.13, 13.76], [4.68, 2.46, 13.79], [7.97, 9.13, 13.71], [8.26, 6.14, 13.7], [-2.7, 7.9, 13.69], [-4.44, 7.72, 13.66], [8.9, 2.81, 13.75], [-0.13, 2.46, 13.74], [-2.0, 6.32, 13.77], [5.53, 6.33, 15.19], [5.22, 9.36, 15.17], [2.74, 7.55, 15.19], [4.49, 7.75, 15.15], [11.22, 1.02, 15.16], [6.96, 1.4, 15.17], [2.05, 9.16, 15.18], [-1.17, 10.18, 15.17], [5.22, 1.6, 15.2], [-3.95, 11.43, 15.18], [4.51, -0.02, 15.15], [4.51, 4.89, 15.15], [0.25, 5.28, 15.14], [2.03, 1.39, 15.13], [-1.16, 2.43, 15.16], [-1.5, 5.45, 15.18], [9.46, 3.66, 15.17], [11.22, 3.84, 15.14], [-2.21, 8.76, 15.15], [6.97, 9.17, 15.16], [8.75, 5.27, 15.16], [7.94, 1.4, 16.6], [1.55, 10.01, 16.6], [10.72, 0.18, 16.59], [8.98, -0.02, 16.59], [2.24, 6.71, 16.62], [6.51, 6.31, 16.63], [4.74, 10.21, 16.62], [1.22, 5.28, 16.59], [1.55, 2.25, 16.58], [4.01, 4.06, 16.59], [2.26, 3.86, 16.57], [-4.47, 10.59, 16.62], [-0.2, 10.18, 16.63], [4.73, 2.45, 16.63], [7.94, 9.16, 16.6], [8.26, 6.13, 16.6], [-2.71, 7.93, 16.6], [-4.46, 7.74, 16.6], [8.96, 2.84, 16.62], [-0.2, 2.42, 16.61], [-1.99, 6.32, 16.62], [5.53, 6.33, 18.08], [5.2, 9.36, 18.07], [2.74, 7.56, 18.06], [4.49, 7.75, 18.08], [11.22, 1.02, 18.04], [6.96, 1.43, 18.05], [2.01, 9.16, 18.05], [-1.19, 10.21, 18.07], [5.2, 1.6, 18.07], [-3.98, 11.43, 18.08], [4.49, -0.01, 18.08], [4.51, 4.9, 18.04], [0.23, 5.31, 18.04], [2.01, 1.4, 18.03], [-1.19, 2.45, 18.05], [-1.52, 5.48, 18.08], [9.46, 3.68, 18.07], [-2.23, 3.87, 18.08], [-2.21, 8.78, 18.04], [6.95, 9.19, 18.05], [8.73, 5.28, 18.05], [7.93, 1.42, 19.48], [1.53, 10.03, 19.48], [10.71, 0.18, 19.48], [8.96, -0.0, 19.51], [2.24, 6.72, 19.5], [6.51, 6.31, 19.53], [4.71, 10.21, 19.52], [1.21, 5.3, 19.48], [1.53, 2.26, 19.47], [4.0, 4.06, 19.48], [2.24, 3.87, 19.49], [-4.5, 10.6, 19.53], [-0.22, 10.21, 19.52], [4.71, 2.46, 19.49], [7.92, 9.17, 19.49], [8.26, 6.14, 19.49], [-2.73, 7.96, 19.49], [-4.47, 7.76, 19.51], [8.97, 2.84, 19.52], [-0.22, 2.45, 19.49], [-2.0, 6.35, 19.53], [-4.48, 10.88, 3.8], [0.87, 1.54, 3.76], [-0.48, 3.85, 3.83], [-1.79, 6.21, 3.79], [-3.11, 8.54, 3.76], [-1.79, 10.88, 3.82], [3.61, 1.56, 3.83], [2.23, 3.89, 3.87], [0.87, 6.24, 3.76], [-0.46, 8.54, 3.82], [0.87, 10.86, 3.8], [6.27, 1.54, 3.7], [4.93, 3.88, 3.77], [3.55, 6.25, 3.82], [2.24, 8.57, 3.7], [3.58, 10.87, 3.8], [8.94, 1.58, 3.8], [7.6, 3.9, 3.8], [6.24, 6.21, 3.79], [4.9, 8.56, 3.79], [6.27, 10.87, 3.8], [11.6, 1.56, 3.69], [10.3, 3.87, 3.82], [8.92, 6.21, 3.76], [7.6, 8.58, 3.75], [-3.16, 10.11, 6.0], [2.2, 0.8, 5.96], [0.86, 3.12, 6.02], [-0.45, 5.46, 5.96], [-1.8, 7.78, 5.98], [-0.48, 10.11, 6.01], [4.92, 0.81, 6.02], [3.58, 3.1, 6.01], [2.23, 5.46, 6.01], [0.88, 7.79, 5.99], [2.2, 10.1, 5.96], [7.6, 0.8, 5.96], [6.27, 3.11, 5.98], [4.91, 5.43, 5.96], [3.54, 7.79, 5.99], [4.91, 10.09, 5.99], [10.28, 0.78, 5.95], [8.95, 3.13, 5.99], [7.59, 5.45, 5.96], [6.26, 7.78, 5.96], [-5.84, 10.1, 5.97], [12.95, 0.79, 5.96], [11.63, 3.09, 6.0], [10.28, 5.46, 5.97], [-4.5, 7.79, 5.9], [-1.87, 9.37, 8.2], [3.47, 0.06, 8.16], [2.18, 2.32, 8.21], [0.88, 4.67, 8.16], [-0.46, 7.02, 8.14], [0.79, 9.34, 8.23], [6.23, 0.07, 8.17], [4.9, 2.38, 8.29], [3.56, 4.66, 8.15], [2.19, 6.98, 8.27], [3.5, 9.3, 8.16], [8.91, 0.02, 8.13], [7.62, 2.4, 8.19], [6.26, 4.67, 8.14], [4.89, 6.96, 8.1], [6.22, 9.27, 8.18], [4.9, 11.61, 8.17], [10.3, 2.32, 8.15], [8.98, 4.7, 8.18], [7.64, 7.05, 8.12], [-4.52, 9.35, 8.24], [0.83, -0.01, 8.09], [-0.47, 2.34, 8.23], [-1.77, 4.7, 8.11], [-3.2, 7.05, 8.14], [-0.56, 8.59, 10.49], [-1.94, 11.05, 10.29], [2.23, 3.9, 10.3], [0.77, 6.2, 10.5], [2.07, 8.62, 10.38], [0.79, 10.92, 10.36], [6.38, 1.68, 10.37], [4.99, 4.05, 10.45], [3.41, 6.14, 10.5], [4.76, 8.4, 10.31], [3.48, 10.84, 10.31], [8.98, 1.59, 10.33], [7.68, 3.96, 10.47], [6.36, 6.27, 10.19], [7.58, 8.54, 10.42], [6.15, 10.75, 10.36], [11.62, 1.41, 10.33], [10.49, 3.84, 10.29], [8.98, 6.23, 10.46], [-3.18, 8.61, 10.44], [-5.14, 12.04, 10.49], [-0.26, 3.73, 10.49], [-1.86, 6.3, 10.2], [3.66, 1.86, 10.58]]}, "run_times": ["search for forms and paths on the learned potential PET-MAD, 15 runs (107 to 293 atoms): 2 to 3,048 s each on 8 vCPUs (AMD EPYC, Intel Xeon).", "search for forms and paths on the learned potential PET-MAD, 2 runs (292 to 294 atoms): 8,646 to 31,354 s each on 16 vCPUs (AMD EPYC, Intel Xeon).", "force constants on the learned potential PET-MAD, from which DFT's optimiser starts, 14 runs (292 to 293 atoms): 221 to 829 s each on 8 vCPUs (AMD EPYC, Intel Xeon).", "r²SCAN relaxations of forms, paths and saddles in the DFT code, 16 runs (292 to 293 atoms): 34 to 145 s each on one H100.", "r²SCAN single point, with a search for lower electronic states, in the DFT code, 19 runs (107 to 293 atoms): 43 to 152 s each on one H100.", "PBEsol stresses of the perfect crystal, for its lattice, in the DFT code (1 atoms): 6 s on 16 vCPUs (AMD EPYC).", "PBEsol single point, with a search for lower electronic states, in the DFT code, 10 runs (107 to 293 atoms): 23 to 58 s each on one H100.", "RPBE stresses of the perfect crystal, for its lattice, in the DFT code (1 atoms): 5 s on 16 vCPUs (AMD EPYC).", "RPBE single point, with a search for lower electronic states, in the DFT code, 10 runs (107 to 293 atoms): 25 to 59 s each on one H100.", "r²SCAN single point, with a search for lower electronic states, in the DFT code (293 atoms): 1,922 s on 32 vCPUs (AMD EPYC).", "PBEsol single point, with a search for lower electronic states, in the DFT code, 2 runs (108 to 293 atoms): 21 to 47 s each on one H200.", "RPBE single point, with a search for lower electronic states, in the DFT code, 2 runs (108 to 293 atoms): 22 to 56 s each on one H200.", "r²SCAN relaxations of forms, paths and saddles in the DFT code, 6 runs (107 to 108 atoms): 317 to 872 s each on 8 vCPUs (AMD EPYC 9755).", "r²SCAN single point, with a search for lower electronic states, in the DFT code (108 atoms): 765 s on 16 vCPUs (Intel Xeon)."]}